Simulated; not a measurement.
{"formula": "CsOH·2H2O", "space_group": "Pca2_1", "property": "band gap", "method": {"name": "HSE06, without phonons or spin–orbit coupling, but for the values that name the coupling", "program": "dft"}, "notes": ["Coordinates of k are in the reciprocal axes of the conventional cell."], "structure": {"cell": {"a": 13.205, "b": 6.745, "c": 9.038}, "sites": [["Cs", "4a", 0.0797, 0.0623, 0], ["Cs", "4a", 0.154, 0.4028, 0.3882], ["O", "4a", 0.0093, 0.3114, 0.6728], ["O", "4a", 0.0597, 0.6843, 0.7395], ["O", "4a", 0.1255, 0.5251, 0.0047], ["O", "4a", 0.1448, 0.8955, 0.3614], ["O", "4a", 0.197, 0.1921, 0.6934], ["O", "4a", 0.2287, 0.8069, 0.6252], ["H", "4a", 0.0341, 0.7507, 0.2454], ["H", "4a", 0.0439, 0.5447, 0.7108], ["H", "4a", 0.0719, 0.5864, 0.0708], ["H", "4a", 0.108, 0.5795, 0.9071], ["H", "4a", 0.1267, 0.7213, 0.692], ["H", "4a", 0.1232, 0.2265, 0.686], ["H", "4a", 0.1777, 0.8663, 0.4588], ["H", "4a", 0.1962, 0.8669, 0.2844], ["H", "4a", 0.2051, 0.0529, 0.6644], ["H", "4a", 0.2246, 0.707, 0.0889]], "relaxed_in": "r²SCAN", "starting_structure": "a measured one from the Crystallography Open Database"}, "values": {"band_gap_eV": 6.43, "gap_type": "indirect, but nearly direct", "valence_top_at": "zone-boundary point k = (0, 0.5, 0.5)", "conduction_bottom_at": "Γ", "least_direct_gap_eV": 6.45, "least_direct_gap_at": "Γ", "band_gap_with_spin_orbit_eV": 6.43}, "ground_state": {"method": "r²SCAN", "program": "dft", "energy_above_hull_meV_per_atom": 0, "band_gap_eV": 5.36, "magnetic_order": "none"}, "notes_on_the_results": {"notes": ["Spin–orbit coupling doesn't change the gap in r²SCAN on this structure, and so is taken not to change HSE06's."], "on_the_method": {"known_error": "In our tests on 19 crystals other than halides to which it gave over 6 eV, HSE06 missed the measured gap, mostly an edge of absorption, by 0.65 eV on average, and was usually too narrow."}}, "run_times": {"this_property": ["HSE06 single point with band energies (72 atoms, 8 k-points, bands at 4 k-points): 47 s on 32 vCPUs (AMD EPYC).", "r²SCAN+SOC single point with band energies (72 atoms, 12 k-points, with a search for the band edges over many further k-points): 4.2 min on 16 vCPUs (AMD EPYC).", "Together these used 92 vCPU-minutes.", "Of these, the runs added for a study of the band edges with spin–orbit coupling (methods run: r²SCAN+SOC) used 67 vCPU-minutes.", "A calculation may also rest on runs that weren't added for it."]}}